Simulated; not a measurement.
{"formula": "SrGaMoO5", "space_group": "C2/c", "property": "refractive index and optical absorption", "method": {"name": "r²SCAN+U by independent particles, moved to HSE06's gap, without excitons, local fields, phonons or spin–orbit coupling", "program": "dft", "known_error": "We have no test on magnets, and in our tests on 54 other crystals with direct gaps over 1.2 eV, it missed the refractive index measured below the gap by 3% on average."}, "notes": ["In a magnet one shift for all transitions is crude, and those within an ion's own shell, which colour many such crystals, are missing.", "The onsets share the error of HSE06's gap. In our one test on a magnet of a 4d or 5d metal HSE06's gap was about 2 eV wider than the measured one, and in 44 magnetic insulators of 3d metals it missed by 0.7 eV on average.", "The remaining notes are on the crystal's structure and ground state.", "The gap in r²SCAN+U may be too narrow, but a U on Mo or W can also open a gap in a crystal that is really a metal.", "r²SCAN+U can choose the wrong magnetic order, or give one to a crystal that really has none.", "A U can give moments to a compound with one d electron that really has none, as it does the metal SrVO₃, and VO₂, whose ions really pair."], "caution": "Some of these results are doubtful; see the notes after them.", "values": {"refractive_index_at_long_wavelengths": 2.25, "electronic_permittivity": 5.09, "refractive_index_at_589_nm": 1.81, "refractive_index_at_589_nm_by_polarisation": {"along c": 1.02, "along b": 2.16, "perpendicular to the bc plane": 2.25}, "birefringence_at_long_wavelengths": 0.418, "birefringence_at_589_nm": 1.224, "abbe_number": null, "onset_of_direct_absorption_at_1_per_μm_eV": 1.64, "onset_above_band_gap_eV": 0.18, "onset_of_direct_absorption_at_10_per_μm_eV": 1.73, "direct_absorption_at_589_nm_per_μm": 9.1, "efficiency_of_an_ideal_solar_cell_0.5_μm_thick_by_direct_absorption_percent": 24.1}, "structure": {"cell": {"a": 6.893, "b": 9.213, "c": 7.486, "beta": 114.72}, "sites": [["Sr", "4e", 0, 0.326, 0.25], ["Ga", "4e", 0, 0.6903, 0.25], ["Mo", "4a", 0, 0, 0], ["O", "4e", 0, 0.0563, 0.25], ["O", "8f", 0.0946, 0.2046, 0.5946], ["O", "8f", 0.2049, 0.4405, 0.9069]], "relaxed_in": "r²SCAN+U (U = 2.7 eV on Mo)", "starting_structure": "a calculated one from the Alexandria database"}, "ground_state": {"method": "r²SCAN+U", "program": "dft", "energy_above_hull_meV_per_atom": 66, "magnetic_order": "antiferromagnetic"}, "notes_on_the_results": {"notes": ["Every transition is moved up by 0.33 eV, which makes the least direct gap 1.62 eV, as in HSE06. The band gap in HSE06 is 1.46 eV, and without phonons nothing is absorbed between the two.", "The transition across r²SCAN+U's least direct gap is forbidden or nearly so: its Kane energy 2|p|²/m is under 0.01 eV. The first transition at that point whose mean Kane energy is 1 eV or more lies 2.90 eV higher.", "Some polarisation reaches 1 per μm at 1.63 eV, and at 2.29 eV all of them do, a spread of 0.67 eV. The first polarisation lies at 5° from c and the last nearly perpendicular to the bc plane, 81° apart.", "Up to 9 eV, the mean ε₂, smoothed by 0.1 eV, has peaks of 4.9 at 1.8 eV and 5.4 at 4.7 eV.", "Light of 589 nm lies above the direct gap, so the index there is the real part of a complex one, which we haven't tested and which can change fast with the wavelength. The mean index rises by 0.0502 from 656 to 486 nm, for an Abbe number of 16.1, which doesn't count, since the crystal absorbs at or near those wavelengths.", "The mean indices, the absorption, its onsets and the efficiency are from n and k averaged over the three principal polarisations, whose permittivities are the eigenvalues of the complex tensor. The electronic permittivity is the mean of those eigenvalues in the static limit, and so needn't be the mean index squared. At 589 nm the three polarisations have indices of 1.02, 2.16 and 2.25, and coefficients 4πk/λ of 26, 0.68 and 0.78 per μm. The onsets that are given for single polarisations are for linear ones, which needn't be these. Where the polarisations differ much, a real film or powder can be far from their mean, depending on its grains' size and orientation. Strong transitions at lower photon energies push at least one polarisation's ε₁ near or below zero there. Local fields and those transitions' lifetimes would move and weaken that resonance, so the values at this wavelength are only rough.", "Sunlight (AM1.5G) offers 30.3 mA/cm² above the band gap of 1.46 eV, of which a film 500 nm thick on a mirror, with no reflection at its front, absorbs 22.6 by direct transitions. With only the radiative loss of a perfect absorber with that gap, a film's efficiency would be 24.1%.", "HSE06 can hold up moments and open a false gap in a compound of a 4d or 5d metal that is really a metal, as many ruthenates and molybdates are."]}, "run_times": {"this_property": ["HSE06 single point with band energies (32 atoms, 3×3×3 k-mesh, bands at 9 k-points, spin-polarised): 92 s on 16 vCPUs (AMD EPYC).", "HSE06 single point with band energies (32 atoms, 3×3×3 k-mesh, bands at 9 k-points, spin-polarised): 76 s on 32 vCPUs (AMD EPYC).", "PBEsol+U single point, 2 runs (32 atoms, 8 k-points, spin-polarised): 15 to 17 s each on 4 vCPUs (AMD EPYC).", "PBEsol+U search for the lowest filling of the orbitals (32 atoms, 8 k-points, spin-polarised, light settings): 2.4 min on 4 vCPUs (AMD EPYC).", "r²SCAN+U single point with independent-particle optics (32 atoms, 90 k-points, 268 bands, k·p interpolation between the k-points, spin-polarised): 2.5 min on 16 vCPUs (AMD EPYC).", "r²SCAN+U single point with independent-particle optics (32 atoms, 90 k-points, 1 k-point for the optics, 81 empty bands, spin-polarised): 42 s on 16 vCPUs (AMD EPYC).", "Together these used 2.1 vCPU-hours."]}}